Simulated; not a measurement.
{"material": "amorphous Zr₄₂Te₅₈ oxide", "nominal_atomic_percent": {"O": 66.67, "Te": 19.33, "Zr": 14.0}, "how_its_cells_were_made": "The learned potential PET-MAD-S 1.6 cooled 6 melts of about 100 atoms (starting temperature 3300 to 3800 K) at 73 to 83 K/ps, with its pressure corrected to DFT's, to 45% of their starting temperature, and then to 300 K in a few ps. VASP, in r²SCAN+rVV10 without spin, then relaxed each glass's atoms and volume at 0 K. Springs kept the hot anions from pairing. So fast a quench leaves more disorder than a real glass has, and the composition may really crystallise or unmix.", "cell": "Number 1 of 6. One cell's values scatter about the glass's.", "atoms_in_the_cell": {"O": 66, "Te": 19, "Zr": 14}, "structure": {"method": "A learned potential's quench, last relaxed in r²SCAN+rVV10 by our DFT code.", "cubic_cell_side_angstrom": 11.465, "positions_angstrom": {"O": [[6.15, 5.28, 7.49], [2.2, 2.78, 6.45], [2.94, 11.46, 6.6], [1.47, 5.3, 9.11], [6.47, 3.04, 9.59], [5.89, 7.68, 11.4], [3.82, 10.57, 4.45], [0.9, 6.29, 0.87], [9.43, 1.2, 0.87], [0.36, 0.2, 4.65], [11.07, 4.27, 11.12], [2.77, 0.22, 9.58], [9.85, 2.39, 8.95], [8.78, 4.96, 8.57], [3.26, 6.83, 7.33], [4.46, 1.89, 7.87], [8.22, 8.49, 9.3], [8.52, 4.66, 5.98], [9.75, 6.61, 11.35], [0.62, 0.44, 8.1], [3.29, 7.86, 1.92], [0.57, 0.23, 1.84], [3.45, 10.54, 1.96], [1.76, 9.34, 5.01], [10.54, 3.12, 2.47], [8.45, 4.44, 3.31], [10.15, 7.68, 2.61], [5.71, 10.55, 0.85], [5.69, 4.86, 0.27], [8.81, 9.29, 0.22], [11.23, 8.89, 0.32], [10.54, 6.0, 4.68], [2.86, 1.26, 3.41], [4.49, 9.52, 9.89], [3.81, 4.82, 5.33], [7.06, 6.54, 2.03], [4.02, 3.64, 1.91], [5.32, 0.93, 10.42], [2.16, 9.97, 11.32], [3.17, 7.11, 10.66], [0.94, 8.16, 9.88], [8.58, 7.48, 6.44], [10.7, 6.65, 8.64], [0.37, 7.32, 6.41], [10.36, 9.32, 4.81], [6.53, 2.19, 1.25], [0.79, 9.14, 2.62], [8.29, 11.32, 9.64], [1.24, 2.82, 9.44], [1.97, 9.24, 7.84], [5.85, 0.15, 3.35], [3.82, 3.68, 9.95], [10.66, 9.85, 8.98], [5.92, 11.1, 6.15], [8.41, 4.34, 0.7], [5.92, 8.13, 6.75], [6.25, 5.83, 4.61], [3.44, 1.55, 0.61], [8.55, 2.0, 3.84], [9.7, 0.07, 6.7], [4.18, 7.57, 4.57], [7.22, 8.57, 4.29], [1.78, 3.72, 3.78], [11.26, 0.21, 10.61], [1.79, 6.53, 3.8], [11.12, 4.41, 7.12]], "Te": [[3.18, 9.59, 6.32], [3.58, 6.48, 3.17], [10.64, 5.46, 1.07], [11.18, 10.53, 6.03], [5.19, 9.96, 2.55], [2.47, 2.64, 2.2], [7.47, 8.98, 6.1], [7.53, 4.04, 7.49], [1.99, 4.39, 5.54], [4.79, 7.68, 9.88], [10.37, 9.42, 1.91], [7.47, 9.8, 10.47], [7.82, 6.39, 3.83], [9.8, 3.37, 4.22], [7.24, 5.87, 0.21], [2.12, 4.18, 10.48], [6.04, 1.41, 8.75], [4.91, 0.64, 5.0], [11.28, 1.43, 0.6]], "Zr": [[1.42, 7.16, 8.14], [10.04, 6.1, 6.68], [2.39, 1.5, 8.03], [10.75, 4.13, 9.01], [3.86, 11.12, 11.32], [5.1, 2.9, 0.1], [10.17, 8.12, 10.0], [1.18, 10.31, 9.53], [0.16, 7.64, 4.32], [1.79, 8.06, 0.49], [8.3, 2.63, 1.83], [10.03, 0.43, 8.72], [1.82, 10.88, 3.4], [4.94, 6.39, 6.22]]}}, "density": {"method": "The volume that VASP's r²SCAN+rVV10 gave after the learned potential's quench.", "known_error": "It was 4% from the measured density (root mean square) in 45 oxide glasses and dense films.", "g_per_cm3": 5.24}, "thermal_conductivity": {"method": "Calculated by the harmonic theory of Allen and Feldman, in r²SCAN+rVV10 without spin, by our plane-wave PAW DFT code. That relaxed the cell's atoms again at its volume, to 0.003 eV/Å, and found its force constants by perturbation theory, at 500 eV and Γ. They were interpolated to 4×4×4 wavevectors, with the long-ranged forces of the Born charges. A mode's diffusivity sums its couplings to the others by the heat flux, and we gave that sum's delta function a Gaussian's standard deviation of 0.98 meV, which is four spacings of the lower half of the modes. The modes have Bose–Einstein statistics, and the structure is frozen at every temperature. Anharmonicity, the long free paths of sound waves, any electrons' heat and a film's interfaces are left out.", "known_error": "It usually reads low, and it failed its check on films. For about 55 bulk oxide glasses at room temperature, it gave a median 0.8 of the measured value, and 0.65 to 1.1 for eight in ten. About a quarter of those were measured as diffusivities, which we multiplied by our own heat capacities. For 19 oxide and nitride films the median was 0.8 too, but that range was 0.5 to 1.6, and it predicted the changes between one laboratory's films no better than assuming none. In–Zn and In–Ga–Zn oxides read 0.45 to 0.75, and no oxide of Hf or Zr could be checked. Other temperatures are nearly unchecked, and the cold values can be much lower still, as Si₃N₄'s was at 100 K.", "at_300_k_w_per_m_k": 0.57, "along_x_y_and_z_at_300_k_w_per_m_k": [0.56, 0.539, 0.61], "by_temperature_w_per_m_k": {"100 K": 0.309, "150 K": 0.409, "200 K": 0.481, "250 K": 0.532, "300 K": 0.57, "400 K": 0.618, "500 K": 0.645, "600 K": 0.662}}, "dielectric_response": {"method": "Perturbation theory in r²SCAN+rVV10 by our DFT code, on a shifted 2×2×2 mesh, with the ions' part from the harmonic modes at Γ. One soft mode can dominate that part in a cell.", "known_error": "These weren't themselves checked against measurements. In 356 oxide cells both constants were a median 2% above those of a method in VASP, whose static constant erred by about 25% against measured oxides. That one was 1.6 to 1.8 times too high for five of nine films with much La or Zr, and only 0.4 to 0.6 of the four highest measured constants, those of Nb₂O₅, SrTa₂O₆, LaLuO₃ and a bismuth borate.", "electronic_dielectric_constant": 4.32, "static_dielectric_constant": 17.8, "mean_born_charges_e": {"O": -2.28, "Te": 3.99, "Zr": 5.36}}, "run_times": ["r²SCAN+rVV10 relaxation, perturbation theory with a field and Allen–Feldman sums in our DFT code (99 atoms): 722 s on 16 vCPUs (AMD EPYC)."]}